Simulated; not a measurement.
{"formula": "RbY2CuS4", "space_group": "Cmcm", "property": "dielectric response", "method": {"name": "r²SCAN perturbation theory, at 0 K", "program": "dft", "known_error": "In our tests against measurements, in r²SCAN, electronic permittivities over 5, in transition metals' compounds, were typically 16% too high (12 crystals), and static ones under 20 in those compounds were 13% off (10, mostly measured at room temperature)."}, "notes": ["In our tests on crystals that have gaps under 1.5 eV and no Pb or Bi, the electronic permittivity was up to 40% off.", "Our six compounds of Cu had electronic permittivities 15 to 38% too high.", "The indices and the reflectance, at normal incidence, hold well below the gap and above the vibrations, and the polarisability is by Clausius and Mossotti's relation. A single permittivity is a mean over directions, and the single index and the reflectance follow from the mean electronic permittivity. The principal indices are listed lowest first, and the birefringence is their spread.", "Tensors have x along a and y in the plane of a and b, and a Born tensor is that of the atom at its site's listed position, with a row for each direction of the field. An element's sites are numbered in the structure's order.", "The listed frequencies are harmonic, at Γ and transverse, with each degenerate set given once. Stability away from Γ wasn't calculated.", "The remaining notes are on the crystal's structure and ground state.", "r²SCAN puts Cu's and Ag's filled d levels too high, so such a compound's gap is typically 0.6 to 1.1 eV too narrow, and can close."], "caution": "Some of these results are doubtful; see the notes after them.", "structure": {"cell": {"a": 3.975, "b": 13.706, "c": 13.747}, "sites": [["Rb", "4c", 0, 0.107, 0.25], ["Y", "8f", 0, 0.3656, 0.0618], ["Cu", "4c", 0, 0.8343, 0.25], ["S", "4a", 0, 0, 0], ["S", "4c", 0, 0.424, 0.25], ["S", "8f", 0, 0.2601, 0.6092]], "relaxed_in": "r²SCAN", "starting_structure": "a calculated one from the Materials Cloud three-dimensional crystals database, as copied in the data set Massive Atomic Diversity"}, "values": {"static_permittivity": 13.3, "electronic_permittivity": 5.74, "ionic_permittivity": 7.55, "refractive_index": 2.4, "principal_refractive_indices": [2.266, 2.428, 2.49], "birefringence": 0.224, "reflectance_below_the_gap": 0.169, "electronic_polarisability_Å3_per_formula_unit": 27.4, "static_permittivity_tensor": [[14.5, 0, 0], [0, 10.9, 0], [0, 0, 14.5]], "electronic_permittivity_tensor": [[5.9, 0, 0], [0, 5.14, 0], [0, 0, 6.2]], "born_charges_e": [{"site": "Rb", "mean": 1.24, "tensor": [[1.08, 0, 0], [0, 1.52, 0], [0, 0, 1.12]]}, {"site": "Y", "mean": 3.93, "tensor": [[4.15, 0, 0], [0, 3.41, -0.03], [0, 0.32, 4.22]]}, {"site": "Cu", "mean": 0.34, "tensor": [[0.47, 0, 0], [0, 0.36, 0], [0, 0, 0.19]]}, {"site": "S1", "mean": -2.73, "tensor": [[-3.43, 0, 0], [0, -3.04, 0.9], [0, 0.8, -1.7]]}, {"site": "S2", "mean": -2.11, "tensor": [[-1.61, 0, 0], [0, -1.38, 0], [0, 0, -3.34]]}, {"site": "S3", "mean": -2.3, "tensor": [[-2.4, 0, 0], [0, -2.13, 0.36], [0, 0.57, -2.35]]}], "infrared_active_frequencies_cm-1": [47, 83, 90, 95, 98, 110, 122, 126, 139, 153, 186, 223, 225, 227, 243, 252, 260, 261, 276, 323, 333], "permittivity_that_each_adds": [0.37, 0.09, 0.22, 0.01, 0.04, 0.16, 0.06, 0.0, 0.5, 0.18, 2.12, 0.63, 1.41, 0.35, 1.32, 0.01, 0.02, 0.03, 0.02, 0.0, 0.01], "other_optical_frequencies_cm-1": [60, 61, 72, 74, 91, 97, 101, 112, 114, 118, 154, 161, 165, 185, 224, 230, 233, 247, 255, 262, 268, 301, 310, 315], "highest_polar_longitudinal_frequency_cm-1": 338}, "ground_state": {"method": "r²SCAN", "program": "dft", "energy_above_hull_meV_per_atom": 0, "magnetic_order": "none"}, "notes_on_the_results": {"notes": ["The k-mesh may be coarse for the vibrations. It wasn't refined further, since a small error in their forces would change the static permittivity by under 4%.", "The least direct gap is only 1.32 eV in r²SCAN, whose gaps are usually too narrow, so the electronic permittivity and the figures that grow with it may be too large. In our tests r²SCAN's ε∞ was 7% above measurement in GaAs, but 29% in Cu₂O, whose band edge has d states.", "Of the 7.55 that the ions add to the mean permittivity, 2.12 comes from the vibration at 186 cm⁻¹ (kinetic energy 81% S and 18% Y), 1.41 from that at 225 cm⁻¹ (72% S and 19% Y) and 1.32 from that at 243 cm⁻¹ (77% S and 16% Y). The lowest vibration that adds 0.1 or more is at 47 cm⁻¹ (46% Y, 30% S and 21% Rb), and adds 0.37. The polar vibrations' mean frequency, weighted by what each adds and taken over inverse squares, is 138 cm⁻¹.", "The lowest optical vibration's kinetic energy is 46% Y, 30% S and 21% Rb, and the highest one's 87% S and 12% Y.", "The structure's symmetry forbids piezoelectricity."]}, "run_times": {"this_property": ["r²SCAN DFPT Γ-point phonons, permittivity and Born charges with their ground state (16 atoms, 80 k-points, further k-points of its own for the field's response): 2.2 min on 16 vCPUs (Intel Xeon)."]}}